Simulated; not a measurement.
{"material": "amorphous SiO₂/largely crystalline HfO₂ with an oxide layer of Mo, at 10.9×10¹⁴ cations/cm²", "family": "thinner and thicker dipole layers between amorphous silica and largely crystalline hafnia", "design": {"dopant": "Mo", "codopant": null, "share": 50, "cations": 12}, "added_cations_1e14_per_cm2": {"Mo": 10.88}, "method": "Learned potentials made this structure. NEP89 quenched the two films, and PET-MAD relaxed them, and then, with every mass set to 25 u, melted the middle of the stack at 5000 K, held it at 3200 K for 4.5 ps, cooled it to 1400 K in 9 ps and then to 100 K, and relaxed it. r²SCAN at 500 eV (PAW, Γ point, dipole correction) then relaxed it for up to 12 steps, towards 0.12 eV/Å. Atoms tagged 0 stayed where the potentials put them, and those tagged 2 moved as one body. The undoped stacks' and crystalline oxides' values were calculated beforehand in the DFT code, with the same PAW files. A threshold shift is the vacuum step of a blank, which is the same stack with a layer of HfO₂, less this stack's. The blank's layer has as many cations as this one. What HSE06 adds to the blank is taken from a blank with eight. No cell was tested for whether bonds still join the silica to the hafnia.", "check_against_measurements": "At this dose the method failed its check. With La, Al and Y, mean shifts from the blank were 0.37 V off, where predicting no shift gives 0.29, though the three came out in the measured order. From the stack with no layer, which wasn't the check's zero, they were 0.20 V off. The measured values were interpolated or scaled from other doses, and the other elements and quantities are unchecked at this one. No measured shift was compared for Mo.", "limits": "There is no silicon channel, gate metal or fixed charge, and the layer was put at the interface by hand. The potentials have no explicit long-range electrostatics. PET-MAD's energies favour large dipoles more than r²SCAN's do, so it probably exaggerates differences between layers. The slab's free faces can set its gap. The melt's height is fixed by an assumed volume for each oxide, which the added thickness mostly repeats.", "note": "This is one small glass. Its step scatters from glass to glass by 0.6 to 1.2 V, depending on the layer, so only the mean of many is a prediction. A state's shares are as the DFT code divides it among the atoms, and another division would give other shares.", "zero_of_the_shifts": "The blank only adds HfO₂ to HfO₂, which should shift nothing, yet its vacuum step lies 0.41 ± 0.05 V from that of the stack with no layer, for an unknown cause. So the zero of these shifts is unsure by about that much, and those from the blank were mostly more negative than the measured ones.", "threshold_shift_of_all_cells_V": {"mean": -0.455, "standard_error": 0.092, "cells": 126, "mean_from_the_stack_with_no_layer": -0.041}, "r2SCAN": {"vacuum_step_hafnia_less_silica_eV": -1.081, "slab_gap_eV": 2.316, "highest_filled_state_shares": {"O": 0.95, "Si": 0.0, "Hf": 0.05, "Mo": 0.0}, "lowest_empty_state_shares": {"O": 0.37, "Si": 0.0, "Hf": 0.01, "Mo": 0.62}, "threshold_shift_V": -0.796, "largest_force_left_eV_per_angstrom": 0.119, "dopants": {"Mo": {"effective_coordination_number": 3.83, "oxygen_bond_angstrom": 1.784, "share_of_its_oxygens_on_Si": 0.14, "share_of_its_oxygens_on_Hf": 0.21}}, "Si_O_Si_bridges": 45, "oxygens_on_one_Si": 6, "O_O_bonds": 0}, "structure_from_the_learned_potentials": {"cell_angstrom": [10.5, 10.5, 33.0], "elements": "O O O O O O Si O O O O Si O Si O O O O O O Si Si O O O Si O O Si Si O O Si O O O Si Si O O O Si O Si O Si O O O O O Si Si Si O O Si Si O Si O Si O Si O O O Si O O O Si O O O Hf O O O Hf Hf Hf O O O Hf Hf O O O O O O O O O O O Hf O O Hf O Hf O Hf O O Hf Hf O O Hf O O Hf Hf Hf O O O O O Hf Hf Hf O O O O O O Hf O O O Hf Hf O O Hf Hf O O Mo O O O O O O Mo O O O O O O O O Mo O O O Mo O O O O O O O Mo O O O Mo Mo O Mo O Mo O Mo Mo O O Mo O O O O", "tags": "100011010110110101000100011010111101001101001011100110001101101100100010121122221211212212122221111112212112212121122112222121111212211211122212111111111111111111111111111111111111111111111111", "positions_angstrom": [[0.04, 5.292, 12.663], [0.661, 9.747, 8.19], [6.392, 0.08, 5.925], [7.056, 6.276, 7.814], [6.703, 2.58, 11.751], [6.645, 4.381, 9.743], [3.548, 4.322, 8.436], [2.592, 10.31, 15.249], [1.014, 5.761, 5.567], [1.139, 9.523, 10.663], [6.612, 8.555, 11.007], [2.032, 4.522, 5.865], [2.242, 8.423, 13.577], [7.29, 9.465, 9.82], [0.21, 8.219, 6.071], [8.857, 2.317, 9.532], [8.786, 9.761, 6.914], [3.6, 5.369, 9.654], [6.623, 9.384, 8.339], [3.448, 2.837, 9.084], [7.683, 5.137, 8.745], [3.599, 7.596, 13.239], [4.848, 4.446, 7.467], [6.923, 8.059, 5.989], [3.56, 4.6, 5.214], [10.286, 6.088, 9.509], [4.989, 4.582, 11.762], [0.083, 6.417, 7.978], [1.471, 10.455, 9.402], [8.781, 2.547, 7.939], [8.918, 9.18, 9.826], [2.412, 4.382, 11.86], [10.196, 8.762, 10.788], [4.942, 8.512, 13.136], [0.452, 0.403, 5.811], [3.445, 4.058, 15.785], [10.4, 6.648, 6.368], [6.131, 1.59, 6.492], [0.093, 2.96, 11.654], [7.558, 8.264, 13.532], [1.228, 3.154, 5.417], [0.838, 4.378, 11.568], [7.602, 1.926, 7.051], [0.953, 1.858, 6.378], [0.645, 4.828, 10.016], [5.069, 4.354, 5.86], [8.713, 5.859, 9.75], [3.491, 6.788, 11.841], [7.509, 5.023, 12.216], [2.431, 1.623, 6.987], [10.278, 2.245, 7.432], [9.933, 1.874, 10.676], [7.31, 1.1, 11.64], [3.51, 1.493, 8.179], [5.62, 2.829, 5.54], [5.017, 1.381, 7.645], [6.398, 8.954, 12.598], [6.467, 4.121, 11.347], [8.871, 6.285, 5.881], [3.628, 5.283, 11.279], [0.714, 1.318, 9.846], [7.275, 6.494, 6.223], [8.636, 5.724, 14.85], [9.055, 8.875, 13.724], [2.263, 4.556, 7.477], [8.531, 4.134, 7.807], [6.934, 0.5, 10.183], [10.399, 9.663, 6.744], [6.222, 5.468, 5.468], [3.064, 0.186, 8.988], [0.178, 7.274, 10.487], [7.186, 9.444, 6.804], [8.95, 10.343, 14.399], [4.008, 10.247, 27.774], [5.755, 6.523, 22.199], [9.267, 8.152, 23.721], [9.245, 2.601, 25.773], [7.505, 7.807, 27.729], [7.51, 10.25, 27.777], [5.756, 3.848, 27.357], [5.718, 2.797, 23.593], [7.507, 1.19, 26.252], [9.328, 1.558, 22.047], [7.573, 1.465, 24.071], [4.006, 2.554, 27.724], [0.572, 0.123, 22.556], [4.011, 6.435, 26.251], [9.258, 0.071, 25.963], [0.553, 9.208, 24.028], [4.005, 4.998, 27.782], [2.25, 1.474, 22.225], [2.251, 2.594, 25.771], [0.511, 4.994, 27.786], [9.253, 7.848, 25.771], [5.76, 0.072, 25.959], [4.081, 4.005, 23.766], [9.3, 6.758, 22.292], [5.459, 3.942, 21.584], [2.239, 2.873, 23.659], [7.505, 6.709, 24.105], [3.979, 6.69, 24.056], [5.76, 9.1, 27.349], [5.754, 2.598, 25.768], [3.897, 5.431, 22.283], [7.506, 4.999, 27.786], [9.235, 2.843, 23.597], [7.43, 3.98, 23.559], [0.501, 2.552, 27.727], [9.255, 3.849, 27.361], [5.748, 8.006, 23.627], [5.759, 5.319, 25.967], [3.998, 1.489, 24.108], [7.508, 6.438, 26.256], [4.124, 9.228, 23.774], [2.234, 9.484, 22.177], [2.261, 9.097, 27.349], [0.511, 6.432, 26.254], [7.541, 0.175, 22.413], [3.382, 5.371, 20.138], [2.267, 7.844, 25.764], [7.5, 2.556, 27.729], [4.015, 7.805, 27.722], [9.259, 5.322, 25.974], [2.288, 8.08, 23.656], [4.007, 1.186, 26.249], [0.54, 5.485, 22.463], [0.561, 6.705, 24.132], [9.291, 9.563, 22.291], [0.462, 1.479, 24.118], [0.516, 7.803, 27.721], [2.22, 6.734, 22.14], [2.259, 5.316, 25.964], [9.258, 9.101, 27.354], [5.962, 1.674, 19.041], [7.391, 9.224, 23.854], [0.509, 10.244, 27.78], [7.588, 5.622, 22.336], [3.899, 0.228, 22.394], [10.209, 2.768, 19.663], [2.256, 0.068, 25.96], [0.507, 1.184, 26.254], [2.257, 3.848, 27.357], [7.554, 9.933, 16.775], [5.76, 7.847, 25.764], [2.898, 1.66, 15.31], [4.858, 9.775, 18.238], [9.041, 5.031, 18.274], [1.968, 7.656, 19.278], [2.21, 0.437, 18.403], [9.572, 7.742, 18.245], [8.953, 1.057, 11.687], [3.811, 0.896, 18.554], [4.54, 6.21, 17.082], [5.926, 9.301, 21.76], [9.308, 4.284, 21.87], [5.76, 1.349, 22.207], [3.592, 2.044, 13.822], [8.401, 1.958, 16.209], [8.885, 3.189, 13.938], [7.266, 6.784, 17.106], [9.539, 0.979, 19.812], [7.076, 8.362, 19.381], [9.592, 0.608, 18.123], [5.632, 4.389, 18.654], [8.891, 4.798, 13.47], [10.23, 8.087, 14.56], [3.661, 2.536, 19.562], [1.329, 2.299, 15.399], [0.422, 5.43, 20.236], [1.996, 7.614, 16.213], [1.944, 5.406, 17.581], [9.699, 8.959, 12.271], [1.94, 5.982, 19.305], [2.182, 4.241, 22.176], [0.361, 0.036, 20.413], [4.081, 1.601, 16.869], [8.105, 6.953, 18.546], [5.437, 9.034, 19.85], [7.644, 3.255, 20.015], [8.866, 0.34, 16.219], [7.892, 5.852, 20.263], [9.076, 4.235, 19.842], [6.634, 0.075, 12.708], [1.325, 8.867, 15.238], [5.434, 3.168, 19.782], [0.27, 9.929, 16.226], [3.697, 6.495, 14.453], [3.265, 5.733, 16.118], [0.396, 3.995, 23.879], [4.504, 7.677, 20.021], [4.189, 0.04, 20.371], [7.96, 0.322, 20.3]]}, "structure_after_r2SCAN": {"cell_angstrom": [10.5, 10.5, 33.0], "elements": "O O O O O O Si O O O O Si O Si O O O O O O Si Si O O O Si O O Si Si O O Si O O O Si Si O O O Si O Si O Si O O O O O Si Si Si O O Si Si O Si O Si O Si O O O Si O O O Si O O O Hf O O O Hf Hf Hf O O O Hf Hf O O O O O O O O O O O Hf O O Hf O Hf O Hf O O Hf Hf O O Hf O O Hf Hf Hf O O O O O Hf Hf Hf O O O O O O Hf O O O Hf Hf O O Hf Hf O O Mo O O O O O O Mo O O O O O O O O Mo O O O Mo O O O O O O O Mo O O O Mo Mo O Mo O Mo O Mo Mo O O Mo O O O O", "tags": "100011010110110101000100011010111101001101001011100110001101101100100010121122221211212212122221111112212112212121122112222121111212211211122212111111111111111111111111111111111111111111111111", "positions_angstrom": [[0.062, 5.291, 12.661], [0.661, 9.747, 8.19], [6.392, 0.08, 5.925], [7.056, 6.276, 7.814], [6.731, 2.537, 11.775], [6.671, 4.352, 9.751], [3.548, 4.322, 8.436], [2.888, 10.174, 15.493], [1.014, 5.761, 5.567], [1.196, 9.488, 10.641], [6.713, 8.508, 11.03], [2.032, 4.522, 5.865], [2.488, 8.407, 13.676], [7.323, 9.446, 9.823], [0.21, 8.219, 6.071], [8.862, 2.304, 9.532], [8.786, 9.761, 6.914], [3.614, 5.369, 9.66], [6.623, 9.384, 8.339], [3.448, 2.837, 9.084], [7.683, 5.137, 8.745], [3.793, 7.501, 13.312], [4.848, 4.446, 7.467], [6.923, 8.059, 5.989], [3.56, 4.6, 5.214], [10.282, 6.097, 9.512], [5.0, 4.5, 11.752], [0.083, 6.417, 7.978], [1.485, 10.443, 9.396], [8.781, 2.547, 7.939], [8.959, 9.195, 9.855], [2.42, 4.37, 11.848], [10.24, 8.77, 10.817], [5.152, 8.381, 13.207], [0.452, 0.403, 5.811], [3.745, 4.009, 15.928], [10.4, 6.648, 6.368], [6.131, 1.59, 6.492], [0.094, 2.967, 11.646], [7.772, 8.225, 13.544], [1.228, 3.154, 5.417], [0.846, 4.38, 11.556], [7.602, 1.926, 7.051], [0.953, 1.858, 6.378], [0.642, 4.834, 10.008], [5.069, 4.354, 5.86], [8.71, 5.87, 9.743], [3.586, 6.742, 11.896], [7.526, 4.978, 12.23], [2.431, 1.623, 6.987], [10.278, 2.245, 7.432], [9.946, 1.869, 10.67], [7.352, 1.064, 11.664], [3.51, 1.493, 8.179], [5.62, 2.829, 5.54], [5.017, 1.381, 7.645], [6.574, 8.884, 12.635], [6.493, 4.075, 11.353], [8.871, 6.285, 5.881], [3.66, 5.249, 11.285], [0.724, 1.296, 9.858], [7.275, 6.494, 6.223], [8.684, 5.768, 14.833], [9.254, 8.866, 13.795], [2.263, 4.556, 7.477], [8.531, 4.134, 7.807], [6.947, 0.467, 10.214], [10.399, 9.663, 6.744], [6.222, 5.468, 5.468], [3.064, 0.186, 8.988], [0.164, 7.264, 10.521], [7.186, 9.444, 6.804], [9.113, 10.268, 14.59], [4.512, 10.355, 28.107], [6.263, 6.572, 22.533], [9.78, 8.231, 24.055], [9.749, 2.709, 26.106], [8.008, 7.915, 28.062], [8.014, 10.358, 28.11], [6.26, 3.956, 27.69], [6.214, 2.869, 23.933], [8.011, 1.298, 26.585], [9.806, 1.616, 22.379], [8.091, 1.56, 24.417], [4.51, 2.662, 28.057], [1.052, 0.208, 22.856], [4.515, 6.543, 26.584], [9.762, 0.179, 26.296], [1.058, 9.313, 24.343], [4.509, 5.106, 28.115], [2.733, 1.576, 22.541], [2.755, 2.702, 26.105], [1.015, 5.102, 28.12], [9.756, 7.956, 26.104], [6.264, 0.18, 26.293], [4.595, 4.101, 24.09], [9.818, 6.828, 22.625], [5.875, 3.955, 21.855], [2.733, 2.964, 23.991], [8.019, 6.796, 24.431], [4.486, 6.788, 24.383], [6.264, 9.208, 27.682], [6.257, 2.706, 26.102], [4.394, 5.513, 22.601], [8.01, 5.107, 28.119], [9.734, 2.911, 23.926], [7.914, 4.055, 23.841], [1.005, 2.66, 28.06], [9.758, 3.957, 27.694], [6.26, 8.083, 23.959], [6.263, 5.427, 26.3], [4.475, 1.587, 24.436], [8.011, 6.546, 26.59], [4.646, 9.319, 24.058], [2.728, 9.577, 22.488], [2.765, 9.205, 27.683], [1.015, 6.54, 26.587], [8.06, 0.251, 22.755], [3.888, 5.454, 20.443], [2.771, 7.952, 26.098], [8.004, 2.664, 28.063], [4.518, 7.913, 28.055], [9.763, 5.43, 26.308], [2.796, 8.176, 23.975], [4.511, 1.294, 26.582], [1.046, 5.568, 22.787], [1.068, 6.803, 24.46], [9.791, 9.616, 22.612], [0.956, 1.571, 24.435], [1.02, 7.911, 28.054], [2.72, 6.817, 22.472], [2.763, 5.424, 26.297], [9.762, 9.209, 27.688], [6.448, 1.849, 19.244], [7.9, 9.314, 24.204], [1.013, 10.352, 28.113], [8.107, 5.711, 22.663], [4.37, 0.341, 22.713], [10.608, 2.772, 19.928], [2.76, 0.176, 26.294], [1.01, 1.292, 26.587], [2.761, 3.956, 27.69], [7.914, 9.896, 17.084], [6.264, 7.955, 26.098], [3.203, 1.518, 15.587], [5.441, 9.882, 18.579], [9.492, 5.055, 18.606], [2.43, 7.652, 19.511], [2.799, 0.346, 18.793], [10.025, 7.788, 18.533], [8.99, 1.047, 11.695], [4.359, 0.943, 18.823], [4.99, 6.166, 17.023], [6.509, 9.333, 22.076], [9.821, 4.339, 22.185], [6.271, 1.387, 22.593], [3.763, 1.944, 14.057], [8.796, 1.888, 16.428], [8.934, 3.206, 14.021], [7.791, 6.786, 17.348], [9.97, 0.978, 20.05], [7.472, 8.281, 19.65], [9.985, 0.568, 18.372], [6.139, 4.583, 18.976], [8.919, 4.795, 13.484], [10.471, 8.072, 14.576], [4.121, 2.63, 19.74], [1.656, 2.163, 15.811], [0.924, 5.44, 20.536], [2.204, 7.463, 16.28], [2.458, 5.393, 17.859], [9.851, 9.047, 12.326], [2.428, 5.982, 19.578], [2.687, 4.324, 22.51], [0.802, 0.091, 20.707], [4.462, 1.568, 17.085], [8.594, 6.936, 18.81], [5.955, 9.111, 20.227], [8.073, 3.347, 20.404], [9.206, 0.256, 16.427], [8.422, 5.924, 20.604], [9.535, 4.269, 20.193], [6.747, 0.011, 12.747], [1.578, 8.767, 15.331], [5.872, 3.306, 20.031], [0.535, 9.828, 16.357], [3.878, 6.383, 14.5], [3.6, 5.686, 16.24], [0.886, 4.092, 24.204], [4.878, 7.867, 20.443], [4.786, 0.191, 20.719], [8.396, 0.359, 20.617]]}, "run_times": ["melt and quench of 2 cells with the learned potential PET-MAD, 64 runs (192 atoms): 2,609 to 7,186 s each on 4 vCPUs (AMD EPYC, Intel Xeon).", "r²SCAN relaxation, 127 runs (192 atoms): 134 to 1,825 s each on 16 vCPUs (AMD EPYC, Intel Xeon).", "HSE06 single point, 4 runs (192 atoms): 673 to 874 s each on 16 vCPUs (AMD EPYC)."]}